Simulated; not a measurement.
{"formula": "CaReO4Cl·2H2O", "space_group": "Cmcm", "property": "surface energy and band edges", "of": {"face": "(1 1 0)", "termination": "O, with Cl at 0.90 Å beneath it as cut"}, "method": {"name": "r²SCAN on a slab, with HSE06 for the band edges that are marked so", "program": "dft", "known_error": "In our tests on ten faces, ionisation energies were on average 0.4 eV off in HSE06 and 0.8 in r²SCAN, and up to 1.1 and 1.7 too low (MgO), and seven faces' affinities 0.3 and 0.4 eV off on average, and up to 0.9 and 1.2; the surface energy is untested."}, "notes": ["The band edges are the crystal's own, and leave out the face's states in the gap.", "The cut isn't flat, but goes round some atoms.", "The cut breaks 3.8 Ca–O (2.40 Å) bonds per nm², besides 7.6 H–Cl (2.17 Å) contacts, for the two new faces together.", "The slab is bare and stoichiometric. A learned potential (PET-OMat) chose its cut and starting positions, from which r²SCAN relaxed it, with its middle held. A reconstruction may have been missed.", "The values leave out spin–orbit coupling.", "The remaining notes are on the crystal's structure and ground state.", "The gap in r²SCAN is typically 20 to 30% too narrow, by our tests."], "structure": {"cell": {"a": 7.033, "b": 14.19, "c": 6.653}, "sites": [["Ca", "4c", 0, 0.091, 0.25], ["Re", "4c", 0, 0.742, 0.25], ["O", "8e", 0.2024, 0, 0], ["O", "8f", 0, 0.1853, 0.5424], ["O", "8g", 0.1989, 0.6711, 0.25], ["H", "16h", 0.2101, 0.4556, 0.0658], ["Cl", "4c", 0, 0.3848, 0.25]], "relaxed_in": "r²SCAN", "starting_structure": "a measured one from the Crystallography Open Database", "slab": {"atoms": 78, "thickness_A": 18.9, "surface_cell": {"a": 6.65, "b": 7.92, "gamma": 90.0}}}, "values": {"surface_energy_J_per_m2": 0.36, "ionisation_energy_eV": 7.85, "electron_affinity_eV": 4.17, "ionisation_energy_hse06_eV": 8.46, "electron_affinity_hse06_eV": 3.87, "gap_at_face_eV": 3.01, "filled_surface_states_above_valence_top_eV": 0.67, "tensile_surface_stress_averaged_over_directions_N_per_m": 0.5, "outer_atoms_move_out_from_slab_middle_A": {"O": 0.05}}, "ground_state": {"method": "r²SCAN", "program": "dft", "energy_above_hull_meV_per_atom": 0, "magnetic_order": "none"}, "notes_on_the_results": {"notes": ["Another cut of this face gives 0.4 J/m²."]}, "run_times": {"this_property": ["The learned potential PET-OMat, first guess at the structure, which DFT may not use (26 atoms): 13 s on 4 vCPUs (AMD EPYC).", "The learned potential PET-OMat, screening and relaxations of candidate slabs, 3 runs (at most 128 atoms): from 3.7 min (1 face) to 20 min (12 faces) on 16 vCPUs (AMD EPYC), summing to 33 min.", "r²SCAN relaxation in a fixed cell, 8 runs (cell with vacuum): from 23 s (52 atoms, 9 k-points, 6 steps) to 2.1 min (156 atoms, 6 k-points, 7 steps) on 16 vCPUs (AMD EPYC), summing to 6.7 min.", "r²SCAN single point, 12 runs: from 10 s (52 atoms, 24 k-points) to 71 s (156 atoms, 6 k-points, cell with vacuum) on 16 vCPUs, summing to 5.9 min.", "r²SCAN single point, 4 runs: from 15 s (26 atoms, 48 k-points) to 48 s (52 atoms, 4 k-points, cell with vacuum) on 4 vCPUs, summing to 2.1 min.", "r²SCAN single point with band energies, 4 runs (cell with vacuum): from 40 s (78 atoms, 12 k-points, bands at 16 k-points) to 2.5 min (156 atoms, 6 k-points, bands at 17 k-points) on 16 vCPUs (AMD EPYC), summing to 5.6 min.", "r²SCAN single point with band energies, 2 runs (26 atoms, bands at 1 k-point): 9 s (3×3×3 k-mesh) and 12 s (36 k-points) on 4 vCPUs (AMD EPYC).", "HSE06 single point with band energies (26 atoms, 3×3×3 k-mesh, bands at 3 k-points): 22 s on 16 vCPUs (AMD EPYC).", "HSE06 single point, 4 runs (cell with vacuum): from 32 s (52 atoms, 4 k-points) to 75 s (104 atoms, 2 k-points) on 16 vCPUs, summing to 3.2 min.", "Together these used 15 vCPU-hours.", "These runs were for 4 cuts of its faces together."]}}